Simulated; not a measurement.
{"fragment": "SiBr3CH3", "formula": "SiCH3Br3", "face": "HfSi(210)", "about": "Part of a network of reactions for the thermal atomic layer deposition of HfSi on itself. The slab was cut from the crystal at rev-vdW-DF2's lattice (a = 6.878, b = 3.778, c = 5.234 Å), and is 6.0 Å thick, with its lowest 42% of atoms held and Si outermost. In rev-vdW-DF2 it had the lowest surface energy of 39 endings of 9 low-index faces that aren't polar, each in its smallest cell, at chemical potentials midway between those of the film's equilibria with its two neighbouring solids. In rev-vdW-DF2's tests of this slab with Cl, CO and an adatom, a finer k-mesh than the energies' moved an energy of adsorption by up to 0.004 eV (0.2%), a wider cell (where the site was the same) by 0.009 eV (0.5%), and more held layers by 0.07 eV (4.1%), where the percentages are of those energies' mean size.", "method": "Plane-wave PAW DFT. rev-vdW-DF2 made the structures and vibrations, from starts that learned potentials proposed, and r²SCAN+rVV10, optB88-vdW and RPBE are single points on those structures. optB88-vdW is close kin to rev-vdW-DF2, so their agreement shows little, and RPBE has no dispersion, so it binds large fragments too weakly. A star marks what is adsorbed. Each fragment is alone in its cell on a clean face, where a film that grows is crowded and rough. Energies are electronic, with no zero-point energy unless they say so. The slab is Hf24Si24, with its lowest 20 atoms held, in a cell of 1.07 nm² by 25 Å, with a dipole correction. Its k-mesh is 2×2 shifted for structures and 3×3 for energies, which are extrapolated from a Gaussian smearing of 0.2 eV. Each energy had a search for lower electronic states. rev-vdW-DF2's also tested for a magnet, and the other methods have spin only where it found one. Free molecules and solids were relaxed in rev-vdW-DF2 too, in cells and meshes of their own, and each method has one cutoff for them and the slab. Atoms count as bonded within 1.22 times the sum of their covalent radii plus 0.1 Å, and hollows of different stacking aren't told apart. Wavenumbers are with the slab held still, so by the reduced mass the stretch of a bond to one of its atoms is too low, by up to about half where that atom is much the lighter.", "search": "The learned potential PET-MAD relaxed 112 starts, which were made by bringing the free molecule down onto the face, so a form that lies behind a barrier isn't among them. It then tried 96 changes to the lowest. Another learned potential relaxed 144 more starts. DFT relaxed 5 of the proposed structures.", "known_errors": ["Against 9 binding energies of H, O and small molecules on Ru, Rh and Ir, derived from measurements, the mean absolute error was 0.33 eV (29% of the mean size) in rev-vdW-DF2, 0.49 (43%) in r²SCAN+rVV10, 0.33 (29%) in optB88-vdW and 0.29 (25%) in RPBE. In rev-vdW-DF2, all of them were too strong. RPBE's error is mostly that of NH₃ and two alkanes, which it binds too weakly or not at all. In rev-vdW-DF2, 7 differences between them of over 0.2 eV (0.61 on average) were 25% off, and 100% had the right sign. So rev-vdW-DF2 missed our pass mark (0.2 eV and 25%, with differences under 50% off and 85% right in sign). Trends between faces are barely tested. No measured case had a halogen, a precursor or a large ligand, or was on Mo or a compound.", "A random 75 early fragments were searched again, about three times as hard and from another seed. In rev-vdW-DF2 that found a state over 0.1 eV lower (3% of a mean formation energy) in 6 of them, by at most 0.8 eV. The larger ones among them had had about 50 to 65 starts on PET-MAD, where later ones have 112."], "adsorption_energy_eV": {"reaction": "SiBr3CH3(g) → SiBr3CH3*", "rev-vdW-DF2": -0.89, "r²SCAN+rVV10": -0.92, "optB88-vdW": -0.98, "RPBE": 0.07, "range": "1.05 eV, 147% of their mean size (0.09 eV without RPBE)", "signs": "differ, but only by RPBE's"}, "formation_energy_eV": {"reaction": "CH4(g) + SiH4(g) + 3 HBr(g) → SiBr3CH3* + 4 H2(g)", "rev-vdW-DF2": -3.14, "r²SCAN+rVV10": -3.27, "optB88-vdW": -3.3, "RPBE": -1.79, "range": "1.51 eV, 53% of their mean size (0.16 eV without RPBE)", "signs": "agree"}, "desorption": {"about": "Whole, by detailed balance with an ideal gas, assuming that every collision sticks with no barrier, on 15 sites a nm². It may react sooner. The adsorbate's atoms vibrate harmonically on a rigid slab, with imaginary modes and those under 50 cm⁻¹ raised to that, which understates the entropy of what is loosely bound.", "°C": [200, 300, 400], "rev-vdW-DF2_zero_point_change_on_adsorbing_eV": 0.01, "free_energy_of_adsorption_at_10_Pa_eV": {"rev-vdW-DF2": [0.4, 0.66, 0.91], "r²SCAN+rVV10": [0.38, 0.63, 0.89], "optB88-vdW": [0.32, 0.57, 0.83]}, "log10_rate_constant_per_s": {"rev-vdW-DF2": [8.0, 9.4, 10.4], "r²SCAN+rVV10": [7.7, 9.2, 10.2], "optB88-vdW": [7.1, 8.7, 9.8], "range": [0.9, 0.7, 0.6]}, "unbound_at_this_structure_or_too_weakly_bound_for_a_rate_in": ["RPBE"]}, "in_rev-vdW-DF2": {"bonded": "Br to 1 Hf (×2)", "bonds_to_the_slab_Å": {"Br6–Hf(s)": [3.33], "Br7–Hf(s)": [2.87]}, "own_bonds_Å": {"C1–H2": 1.1, "C1–H3": 1.1, "C1–H4": 1.1, "C1–Si5": 1.85, "Si5–Br6": 2.25, "Si5–Br7": 2.3, "Si5–Br8": 2.23}, "bader_charge_e": -0.12, "bader_charges_e": {"C1": -0.76, "H2": 0.04, "H3": 0.04, "H4": 0.05, "Si5": 2.47, "Br6": -0.67, "Br7": -0.66, "Br8": -0.65}, "work_function_eV": {"clean": 4.4, "with_it": 3.86}, "d_band_centre_of_the_bonded_atoms_when_clean_eV": 1.42, "largest_move_of_a_slab_atom_Å": 0.07, "wavenumbers_cm-1": "15 22 29 39 48 60 103 122 135 154 156 172 275 391 435 714 779 789 1231 1384 1391 2929 3013 3034", "poses_and_their_eV_above_it_on_the_structures_mesh": [["Br to 1 Hf (×2)", 0.0], ["Br to 1 Hf", 0.04], ["Br to 1 Hf (×2)", 0.04], ["Br to 1 Hf", 0.09]], "structure_Å": "C1 0.00 0.00 3.78; H2 0.56 0.79 4.31; H3 0.06 -0.94 4.35; H4 0.44 -0.15 2.78; Si5 -1.77 0.51 3.60; Br6 -2.01 2.44 2.48; Br7 -2.96 -1.09 2.47; Br8 -2.75 0.70 5.59; Hf(s) -1.89 2.24 -0.84; Hf(s) -2.53 -1.01 -0.36"}, "run_times": ["a search for a fragment's poses with the learned potential PET-MAD (56 atoms): 445 s on 16 vCPUs (Intel Xeon).", "relaxations with a learned potential, and not DFT (56 atoms): 22 s on one shared H100.", "rev-vdW-DF2 relaxation of a slab, 6 runs (48 to 56 atoms): 69 to 338 s each on 16 vCPUs (AMD EPYC, Intel Xeon).", "rev-vdW-DF2 single point on a slab, with a search for lower electronic states, 4 runs (48 to 56 atoms): 46 to 296 s each on 16 vCPUs (AMD EPYC, Intel Xeon).", "r²SCAN+rVV10 single point on a slab, with a search for lower electronic states, 2 runs (48 to 56 atoms): 94 to 230 s each on 16 vCPUs (AMD EPYC, Intel Xeon).", "optB88-vdW single point on a slab, with a search for lower electronic states, 2 runs (48 to 56 atoms): 55 to 79 s each on 16 vCPUs (Intel Xeon).", "RPBE single point on a slab, with a search for lower electronic states, 2 runs (48 to 56 atoms): 33 to 39 s each on 16 vCPUs (AMD EPYC).", "rev-vdW-DF2 force constants of an adsorbate by finite differences in the DFT code, 2 runs (56 atoms): 255 to 616 s each on 16 vCPUs (AMD EPYC, Intel Xeon)."]}